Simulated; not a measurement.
{"material": "amorphous SiO₂/largely crystalline HfO₂ with an oxide layer of 75% Ba and 25% Ag", "family": "dipole layers between amorphous silica and largely crystalline hafnia", "design": {"dopant": "Ba", "codopant": "Ag", "share": 25}, "added_cations_1e14_per_cm2": {"Ag": 1.81, "Ba": 5.44}, "method": "Learned potentials made this structure. NEP89 quenched the two films, and PET-MAD relaxed them, and then, with every mass set to 25 u, melted the middle of the stack at 5000 K, held it at 3200 K for 4.5 ps, cooled it to 1400 K in 9 ps and then to 100 K, and relaxed it. r²SCAN at 500 eV (PAW, Γ point, dipole correction) then relaxed it for up to 12 steps, towards 0.12 eV/Å. Atoms tagged 0 stayed where the potentials put them, and those tagged 2 moved as one body. The undoped stacks' and crystalline oxides' values were calculated beforehand in the DFT code, with the same PAW files. A threshold shift is the vacuum step of a blank, which is the same stack with a layer of HfO₂, less this stack's.", "check_against_measurements": "This method missed its check: for six elements, differences between mean shifts were 0.32 V off, where 0.25 was allowed and predicting no change gives 0.44. That supports a large change's direction, and not its size. The other quantities are unchecked. No measured shift was compared for Ag. No measured shift was compared for Ba.", "limits": "There is no silicon channel, gate metal or fixed charge, and the layer was put at the interface by hand. The potentials have no explicit long-range electrostatics. PET-MAD's energies favour large dipoles more than r²SCAN's do, so it probably exaggerates differences between layers. The slab's free faces can set its gap. The melt's height is fixed by an assumed volume for each oxide, which the added thickness mostly repeats.", "note": "This is one small glass. Its step scatters from glass to glass by 0.6 to 1.2 V, depending on the layer, so only the mean of many is a prediction. A state's shares are as the DFT code divides it among the atoms, and another division would give other shares.", "zero_of_the_shifts": "The blank only adds HfO₂ to HfO₂, which should shift nothing, yet its vacuum step lies 0.26 ± 0.05 V from that of the stack with no layer, for an unknown cause. So the zero of these shifts is unsure by about that much, and those from the blank were mostly more negative than the measured ones.", "threshold_shift_of_all_cells_V": {"mean": -1.365, "standard_error": 0.095, "cells": 126, "mean_from_the_stack_with_no_layer": -1.102}, "r2SCAN": {"vacuum_step_hafnia_less_silica_eV": -0.421, "slab_gap_eV": 3.389, "highest_filled_state_shares": {"O": 0.92, "Si": 0.0, "Hf": 0.05, "Ba": 0.03, "Ag": 0.0}, "lowest_empty_state_shares": {"O": 0.49, "Si": 0.04, "Hf": 0.05, "Ba": 0.14, "Ag": 0.29}, "threshold_shift_V": -1.205, "largest_force_left_eV_per_angstrom": 0.086, "dopants": {"Ag": {"effective_coordination_number": 2.18, "oxygen_bond_angstrom": 2.136, "share_of_its_oxygens_on_Si": 0.4, "share_of_its_oxygens_on_Hf": 0.8}, "Ba": {"effective_coordination_number": 5.63, "oxygen_bond_angstrom": 2.737, "share_of_its_oxygens_on_Si": 0.52, "share_of_its_oxygens_on_Hf": 0.52}}, "Si_O_Si_bridges": 45, "oxygens_on_one_Si": 7, "O_O_bonds": 0}, "structure_from_the_learned_potentials": {"cell_angstrom": [10.5, 10.5, 29.0], "elements": "O Si O O O O O O O O O O O Si Si Si O O Si Si O O O O Si Si O Si Si O Si O Si O O O O Si O Si Si O O O Si O O O O O Si O O O O O O O Si O Si O Si O O Si Si Si Si O O O O Hf O O O Hf O O O Hf O O Hf O O Hf Hf O O Hf O O O O Hf O O O O Hf Hf O Hf O Hf Hf O Hf O O O Hf O O Hf O O Hf O O O Hf Hf O Hf O O O O Hf Hf O O Hf O O O O O Hf O O Ba O Ba O Ba O Ag O Ag O O Ba Ba Ba O", "tags": "100110001110111100110010000011100110110001111101011010011110000111001100121121222111221122211111122121222221211212221121221121112212211221112221111111111111111", "positions_angstrom": [[8.784, 0.614, 14.552], [8.002, 7.991, 5.896], [7.133, 3.147, 7.267], [7.866, 6.593, 9.347], [1.618, 8.387, 8.86], [8.863, 3.274, 5.359], [6.727, 7.056, 5.509], [1.797, 2.548, 8.346], [1.486, 6.176, 10.459], [5.06, 5.901, 12.616], [3.416, 4.479, 11.203], [3.029, 1.208, 6.432], [1.004, 9.408, 11.258], [8.889, 0.978, 13.018], [10.161, 3.363, 11.84], [3.88, 6.176, 13.739], [7.755, 9.486, 5.234], [6.931, 1.698, 5.01], [4.986, 4.875, 11.345], [5.289, 10.004, 12.203], [6.109, 5.636, 7.642], [7.339, 0.576, 7.37], [10.476, 2.739, 10.336], [2.779, 5.827, 8.248], [5.842, 5.8, 6.055], [6.678, 1.872, 8.137], [9.803, 2.257, 7.815], [6.895, 0.259, 5.812], [4.48, 8.985, 9.463], [1.094, 4.12, 12.205], [2.057, 5.295, 11.674], [10.271, 7.116, 8.027], [10.006, 3.238, 6.496], [3.819, 9.728, 12.812], [5.273, 1.12, 11.773], [5.298, 10.439, 5.814], [5.666, 5.688, 10.17], [6.486, 2.106, 11.31], [10.113, 4.796, 6.942], [2.876, 5.554, 6.648], [8.895, 7.682, 8.686], [6.942, 1.988, 9.745], [5.851, 3.565, 11.62], [9.119, 10.261, 11.961], [9.959, 8.953, 11.491], [8.95, 4.346, 12.075], [8.03, 8.326, 7.481], [3.648, 7.625, 10.025], [1.516, 6.285, 6.063], [6.374, 9.515, 13.256], [1.668, 9.722, 9.788], [4.183, 9.732, 7.98], [7.678, 1.841, 12.34], [0.881, 2.665, 5.847], [4.234, 6.1, 5.924], [9.296, 8.566, 10.006], [4.378, 7.394, 14.686], [5.531, 9.307, 10.74], [2.351, 6.993, 9.324], [3.01, 3.944, 6.454], [10.464, 6.344, 6.603], [6.355, 4.455, 5.24], [4.367, 0.51, 7.018], [10.211, 2.016, 12.812], [0.696, 0.403, 9.207], [6.274, 6.537, 8.933], [2.219, 2.569, 6.766], [7.271, 3.165, 5.654], [0.406, 1.981, 8.969], [5.673, 7.981, 8.74], [9.401, 7.14, 5.597], [5.075, 1.674, 7.92], [4.586, 9.43, 16.652], [9.16, 10.118, 23.562], [3.871, 7.446, 20.243], [6.897, 5.475, 15.527], [5.66, 8.654, 22.169], [8.928, 6.093, 19.766], [2.16, 0.877, 21.982], [2.161, 3.402, 22.17], [7.411, 0.911, 23.938], [5.151, 5.888, 16.201], [2.0, 4.468, 18.76], [9.402, 7.064, 18.157], [7.41, 7.536, 22.458], [3.909, 6.162, 23.93], [5.449, 2.036, 18.305], [3.814, 3.281, 18.726], [2.161, 10.119, 23.563], [3.912, 8.97, 23.99], [9.158, 0.872, 21.979], [5.801, 0.852, 19.819], [7.45, 2.019, 20.389], [2.456, 6.269, 12.936], [2.23, 1.964, 18.248], [7.348, 7.365, 20.394], [3.63, 9.564, 14.855], [3.911, 0.912, 23.933], [2.161, 8.652, 22.171], [2.048, 9.802, 18.225], [5.661, 6.128, 21.977], [2.309, 6.094, 19.844], [3.91, 2.287, 22.463], [9.16, 3.397, 22.174], [5.661, 4.871, 23.559], [7.407, 3.722, 23.988], [3.909, 7.538, 22.46], [0.412, 3.193, 18.383], [7.409, 8.97, 23.985], [3.757, 8.685, 18.309], [3.808, 2.038, 20.37], [0.412, 3.719, 23.988], [7.135, 5.167, 19.104], [5.661, 10.12, 23.562], [9.162, 8.649, 22.17], [0.408, 6.16, 23.938], [9.049, 0.741, 19.835], [5.165, 7.039, 17.916], [9.164, 6.121, 21.977], [2.101, 0.653, 19.8], [2.155, 6.126, 21.98], [3.911, 3.721, 23.988], [4.184, 4.883, 19.915], [0.372, 8.455, 18.443], [0.41, 7.532, 22.464], [9.765, 7.803, 12.576], [5.705, 6.274, 19.813], [2.155, 7.282, 18.175], [0.411, 8.968, 23.99], [7.41, 6.163, 23.93], [9.467, 1.578, 18.119], [2.16, 4.87, 23.561], [7.409, 2.284, 22.464], [0.47, 7.051, 20.271], [4.688, 4.228, 17.13], [0.411, 2.284, 22.462], [5.66, 3.404, 22.168], [0.115, 9.893, 19.842], [3.106, 1.01, 14.756], [0.487, 1.95, 20.304], [5.663, 0.878, 21.981], [9.161, 4.869, 23.562], [0.408, 0.909, 23.934], [9.642, 4.332, 19.329], [7.67, 3.46, 17.396], [10.052, 9.167, 16.792], [0.625, 0.861, 15.914], [10.485, 3.503, 16.554], [0.233, 7.189, 14.985], [4.144, 10.094, 19.667], [7.929, 4.687, 13.878], [1.864, 8.958, 15.054], [3.914, 2.695, 15.694], [7.368, 10.263, 19.122], [3.18, 10.16, 10.11], [7.56, 9.724, 16.497], [2.592, 1.435, 12.219], [7.27, 7.423, 12.069], [3.86, 4.982, 14.8]]}, "structure_after_r2SCAN": {"cell_angstrom": [10.5, 10.5, 29.0], "elements": "O Si O O O O O O O O O O O Si Si Si O O Si Si O O O O Si Si O Si Si O Si O Si O O O O Si O Si Si O O O Si O O O O O Si O O O O O O O Si O Si O Si O O Si Si Si Si O O O O Hf O O O Hf O O O Hf O O Hf O O Hf Hf O O Hf O O O O Hf O O O O Hf Hf O Hf O Hf Hf O Hf O O O Hf O O Hf O O Hf O O O Hf Hf O Hf O O O O Hf Hf O O Hf O O O O O Hf O O Ba O Ba O Ba O Ag O Ag O O Ba Ba Ba O", "tags": "100110001110111100110010000011100110110001111101011010011110000111001100121121222111221122211111122121222221211212221121221121112212211221112221111111111111111", "positions_angstrom": [[8.739, 0.659, 14.493], [8.002, 7.991, 5.896], [7.133, 3.147, 7.267], [7.865, 6.597, 9.341], [1.638, 8.4, 8.796], [8.863, 3.274, 5.359], [6.727, 7.056, 5.509], [1.797, 2.548, 8.346], [1.425, 6.188, 10.387], [5.031, 5.885, 12.573], [3.385, 4.517, 11.117], [3.029, 1.208, 6.432], [1.012, 9.358, 11.221], [8.898, 1.017, 12.968], [10.181, 3.386, 11.81], [3.837, 6.274, 13.644], [7.755, 9.486, 5.234], [6.931, 1.698, 5.01], [4.958, 4.877, 11.303], [5.325, 10.004, 12.134], [6.109, 5.636, 7.642], [7.339, 0.576, 7.37], [10.514, 2.741, 10.324], [2.779, 5.827, 8.248], [5.842, 5.8, 6.055], [6.678, 1.872, 8.137], [9.803, 2.257, 7.815], [6.895, 0.259, 5.812], [4.476, 8.978, 9.449], [1.097, 4.165, 12.18], [2.034, 5.337, 11.604], [10.271, 7.116, 8.027], [10.006, 3.238, 6.496], [3.848, 9.724, 12.699], [5.305, 1.116, 11.712], [5.298, 10.439, 5.814], [5.672, 5.683, 10.148], [6.495, 2.128, 11.281], [10.113, 4.796, 6.942], [2.876, 5.554, 6.648], [8.895, 7.682, 8.686], [6.967, 2.011, 9.725], [5.804, 3.559, 11.585], [9.17, 10.313, 11.912], [9.955, 8.962, 11.478], [8.961, 4.366, 11.982], [8.03, 8.326, 7.481], [3.629, 7.627, 10.03], [1.516, 6.285, 6.063], [6.417, 9.53, 13.184], [1.666, 9.712, 9.764], [4.183, 9.732, 7.98], [7.695, 1.894, 12.299], [0.881, 2.665, 5.847], [4.234, 6.1, 5.924], [9.284, 8.581, 9.991], [4.445, 7.486, 14.524], [5.561, 9.314, 10.672], [2.341, 7.008, 9.3], [3.01, 3.944, 6.454], [10.464, 6.344, 6.603], [6.355, 4.455, 5.24], [4.367, 0.51, 7.018], [10.222, 2.054, 12.792], [0.696, 0.4, 9.197], [6.274, 6.54, 8.926], [2.219, 2.569, 6.766], [7.271, 3.165, 5.654], [0.408, 1.974, 8.963], [5.635, 7.958, 8.697], [9.401, 7.14, 5.597], [5.075, 1.674, 7.92], [4.609, 9.527, 16.506], [9.108, 10.177, 23.285], [3.814, 7.502, 19.972], [6.918, 5.612, 15.35], [5.607, 8.714, 21.892], [8.869, 6.148, 19.49], [2.108, 0.936, 21.705], [2.108, 3.462, 21.894], [7.358, 0.97, 23.661], [5.162, 5.956, 16.042], [1.964, 4.54, 18.46], [9.344, 7.128, 17.883], [7.357, 7.595, 22.182], [3.856, 6.221, 23.653], [5.377, 2.05, 18.04], [3.766, 3.338, 18.46], [2.108, 10.179, 23.287], [3.859, 9.029, 23.713], [9.106, 0.931, 21.702], [5.774, 0.89, 19.549], [7.401, 2.09, 20.096], [2.44, 6.374, 12.803], [2.177, 2.037, 17.956], [7.294, 7.425, 20.112], [3.646, 9.596, 14.735], [3.858, 0.971, 23.657], [2.108, 8.712, 21.894], [1.999, 9.864, 18.024], [5.608, 6.188, 21.7], [2.266, 6.139, 19.576], [3.857, 2.346, 22.186], [9.107, 3.457, 21.897], [5.608, 4.93, 23.282], [7.354, 3.781, 23.712], [3.856, 7.597, 22.184], [0.367, 3.297, 18.059], [7.356, 9.029, 23.708], [3.703, 8.751, 18.108], [3.741, 2.111, 20.09], [0.359, 3.778, 23.712], [7.076, 5.218, 18.827], [5.608, 10.18, 23.285], [9.109, 8.708, 21.894], [0.355, 6.219, 23.662], [9.022, 0.843, 19.56], [5.138, 7.13, 17.688], [9.111, 6.18, 21.701], [2.056, 0.757, 19.544], [2.102, 6.185, 21.703], [3.858, 3.78, 23.711], [4.123, 4.945, 19.641], [0.337, 8.512, 18.241], [0.357, 7.592, 22.187], [9.737, 7.828, 12.574], [5.662, 6.319, 19.563], [2.104, 7.336, 17.912], [0.358, 9.028, 23.713], [7.357, 6.222, 23.653], [9.48, 1.649, 17.828], [2.107, 4.929, 23.285], [7.356, 2.344, 22.187], [0.414, 7.105, 19.993], [4.773, 4.249, 16.905], [0.358, 2.343, 22.186], [5.607, 3.463, 21.891], [0.032, 9.957, 19.601], [3.106, 1.051, 14.571], [0.438, 2.035, 20.023], [5.61, 0.937, 21.705], [9.108, 4.928, 23.285], [0.355, 0.968, 23.657], [9.587, 4.395, 19.032], [7.593, 3.433, 17.164], [10.064, 9.178, 16.556], [0.622, 0.854, 15.721], [10.427, 3.669, 16.249], [0.283, 7.076, 15.015], [4.107, 10.153, 19.448], [8.012, 4.741, 13.804], [1.92, 8.925, 14.963], [3.991, 2.701, 15.502], [7.35, 10.336, 18.837], [3.176, 10.158, 10.077], [7.538, 9.568, 16.299], [2.631, 1.47, 12.111], [7.274, 7.388, 12.072], [3.704, 5.131, 14.749]]}, "run_times": ["melt and quench of 2 cells with the learned potential PET-MAD, 64 runs (159 atoms): 2,078 to 5,082 s each on 4 vCPUs (AMD EPYC, Intel Xeon).", "r²SCAN relaxation, 126 runs (159 atoms): 127 to 819 s each on 16 vCPUs (AMD EPYC, Intel Xeon).", "HSE06 single point, 4 runs (159 atoms): 568 to 1,014 s each on 16 vCPUs (AMD EPYC, Intel Xeon)."]}